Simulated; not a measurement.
{"formula": "Cu3V2O8", "space_group": "P2_1/c", "property": "thermal expansion", "method": {"name": "the quasi-harmonic approximation to first order (Grüneisen's relation), by finite displacements in r²SCAN", "program": "The DFT code for the forces and stresses, with our own scripts for the phonons and their sums", "known_error": "In our test of r²SCAN on 31 insulators without moments, mostly simple and all bonded in three dimensions, the mean coefficient near 300 K was typically 9% from the measured one, and nine in ten were within 20%, while the seven whose axes were compared, all uniaxial, were typically 1 × 10⁻⁶/K off along an axis and 4 at worst, which a crystal that expands more may exceed."}, "notes": ["The phonons are frozen waves at 4 special wavevectors, in supercells of up to 52 atoms, with the crystal pulled and pushed by up to 0.8%.", "The modes and the stiffness are kept as at 0 K, so above 300 K a real crystal's coefficient usually rises further than these do.", "The full quasi-harmonic approximation, which lets the crystal soften as it swells, tends to overshoot in insulators. Here the full approximation takes each frequency as a straight line in the strain. In our test on seven cubic crystals, a fifth to a third of its rise over the first-order value came from that simplification.", "The listed modes are at the volume of 0 K, and their Grüneisen parameters are for pressure from all sides. A single mode's is less sure than a group's, above all at a low frequency.", "Left out are defects, melting and other changes of phase, and any anharmonicity beyond the modes' shift with strain.", "The spins are held in their order of 0 K at every temperature, so the change of volume as that order is lost, as in Invar, is left out too, as is their heat capacity.", "Heat's excitation of an ion's low-lying d or f levels isn't calculated, so where such levels are unequally filled the axes can be far off.", "A mean coefficient is over the directions, and at one temperature unless a range is named. The bulk moduli are Reuss's bound. Those at 0 and 300 K are the static lattice's at those temperatures' volumes, so they have only the softening that comes from swelling. The modes are grouped by frequency, and their Grüneisen parameters are weighted by heat capacity. Those, the thermal pressures and any compliances are at the volume of 0 K with zero-point motion, and the mean coefficient is the thermal pressure over three times the modulus there.", "Wavevectors q are in the reciprocal axes of the conventional cell.", "The remaining notes are on the crystal's structure and ground state.", "r²SCAN can choose the wrong magnetic order, or give one to a crystal that really has none."], "caution": "The crystal's structure or ground state is in some doubt; see the notes after the results.", "values": {"mean_linear_expansion_at_300_K_1e-6_per_K": 10.1, "expansion_by_axis_at_300_K_1e-6_per_K": {"a": 2.8, "b": 0.2, "c": 21}, "principal_expansions_at_300_K_1e-6_per_K": [0.2, 1.8, 28], "mean_linear_expansion_by_temperature_1e-6_per_K": {"100 K": 6.4, "200 K": 9.1, "300 K": 10.1, "400 K": 10.6, "500 K": 10.8, "700 K": 11.0, "1000 K": null, "1300 K": null}, "mean_linear_expansion_from_300_to_1000_K_1e-6_per_K": null, "fully_quasi_harmonic_expansion_at_300_K_1e-6_per_K": 11.2, "mean_gruneisen_parameter_at_300_K": 0.63, "mean_frequency_by_third_of_the_modes_cm-1": {"lowest": 142, "middle": 320, "highest": 670}, "gruneisen_parameter_by_third_of_the_modes": {"lowest": 1.1, "middle": 0.3, "highest": 0.2}, "part_of_mean_expansion_by_third_of_the_modes_1e-6_per_K": {"lowest": 7.4, "middle": 2.0, "highest": 0.8}, "thermal_pressure_at_300_K_MPa_per_K": 1.7, "zero_point_swelling_percent_of_volume": 0.52, "volume_at_300_K_Å3_per_atom": 11.61, "density_at_300_K_g_per_cm3": 4.63, "static_bulk_modulus_GPa": 58, "bulk_modulus_at_0_K_GPa": 56, "bulk_modulus_at_300_K_GPa": 53, "heat_capacity_at_constant_pressure_at_300_K_J_per_K_mol_atoms": 18.8, "specific_heat_at_300_K_J_per_g_K": 0.581, "calculated_wavevectors": [{"at": "q = (0, 1/2, 0)", "percent_of_zone": 25.0, "modes_as_cm-1_and_gruneisen_parameter": [[58, 0.8], [58, 0.8], [80, 0.2], [80, 0.2], [97, 1.3], [97, 1.3], [105, 0.5], [105, 0.5], [110, 4.4], [110, 4.4], [124, 1.6], [124, 1.6], [134, -0.3], [134, -0.3], [163, 1.0], [163, 1.0], [164, 0.4], [164, 0.4], [180, 0.55], [180, 0.55], [188, 0.45], [188, 0.45], [196, 0.83], [196, 0.83], [218, 0.98], [218, 0.98], [233, 0.16], [233, 0.16], [234, 0.83], [234, 0.83], [253, 0.11], [253, 0.11], [277, 0.25], [277, 0.25], [281, 0.16], [281, 0.16], [315, 0.15], [315, 0.15], [318, 0.38], [318, 0.38], [334, 0.23], [334, 0.23], [349, 0.35], [349, 0.35], [361, 0.38], [361, 0.38], [394, 0.08], [394, 0.08], [403, 0.68], [403, 0.68], [410, 0.48], [410, 0.48], [430, 0.29], [430, 0.29], [455, 0.37], [455, 0.37], [466, 0.46], [466, 0.46], [488, 0.28], [488, 0.28], [500, 0.24], [500, 0.24], [687, 0.22], [687, 0.22], [731, 0.16], [731, 0.16], [756, 0.31], [756, 0.31], [778, 0.14], [778, 0.14], [815, 0.09], [815, 0.09], [839, 0.08], [839, 0.08], [872, -0.16], [872, -0.16], [910, -0.16], [910, -0.16]]}, {"at": "q = (0, 1/2, 1/2)", "percent_of_zone": 25.0, "modes_as_cm-1_and_gruneisen_parameter": [[74, 2.0], [74, 2.0], [83, 4.9], [83, 4.9], [90, 0.8], [90, 0.8], [98, 1.0], [98, 1.0], [107, 1.3], [107, 1.3], [132, 0.2], [132, 0.2], [137, 1.1], [137, 1.1], [157, 0.8], [157, 0.8], [168, 1.4], [168, 1.4], [168, 0.6], [168, 0.6], [201, -0.04], [201, -0.04], [204, 1.35], [204, 1.35], [216, 0.36], [216, 0.36], [223, 1.06], [223, 1.06], [254, 0.42], [254, 0.42], [262, 0.29], [262, 0.29], [270, -0.13], [270, -0.13], [273, 0.33], [273, 0.33], [318, 0.16], [318, 0.16], [322, 0.6], [322, 0.6], [333, 0.42], [333, 0.42], [341, 0.16], [341, 0.16], [380, 0.25], [380, 0.25], [387, 0.28], [387, 0.28], [397, 0.44], [397, 0.44], [411, 0.48], [411, 0.48], [428, 0.42], [428, 0.42], [459, 0.35], [459, 0.35], [460, 0.37], [460, 0.37], [486, 0.27], [486, 0.27], [505, 0.22], [505, 0.22], [690, 0.19], [690, 0.19], [694, 0.16], [694, 0.16], [776, 0.17], [776, 0.17], [777, 0.27], [777, 0.27], [818, 0.07], [818, 0.07], [836, 0.14], [836, 0.14], [872, -0.16], [872, -0.16], [905, -0.2], [905, -0.2]]}, {"at": "q = (1/2, 1/2, 0)", "percent_of_zone": 25.0, "modes_as_cm-1_and_gruneisen_parameter": [[81, 0.8], [81, 0.8], [92, 1.6], [92, 1.6], [100, 0.9], [100, 0.9], [104, 0.7], [104, 0.7], [118, 2.0], [118, 2.0], [129, 0.9], [129, 0.9], [136, 1.3], [136, 1.3], [160, 1.2], [160, 1.2], [168, 0.6], [168, 0.6], [177, 0.96], [177, 0.96], [196, 0.16], [196, 0.16], [202, 0.43], [202, 0.43], [214, 0.86], [214, 0.86], [228, -0.04], [228, -0.04], [246, 0.05], [246, 0.05], [263, 0.56], [263, 0.56], [270, 0.19], [270, 0.19], [289, 0.41], [289, 0.41], [295, 0.45], [295, 0.45], [318, 0.36], [318, 0.36], [325, 0.27], [325, 0.27], [343, 0.42], [343, 0.42], [370, 0.11], [370, 0.11], [378, 0.2], [378, 0.2], [403, 0.58], [403, 0.58], [424, 0.45], [424, 0.45], [431, 0.28], [431, 0.28], [450, 0.43], [450, 0.43], [461, 0.43], [461, 0.43], [499, 0.3], [499, 0.3], [503, 0.28], [503, 0.28], [684, 0.25], [684, 0.25], [697, 0.19], [697, 0.19], [752, 0.23], [752, 0.23], [793, 0.03], [793, 0.03], [797, 0.12], [797, 0.12], [854, -0.02], [854, -0.02], [877, -0.2], [877, -0.2], [909, -0.01], [909, -0.01]]}, {"at": "q = (1/2, 1/2, 1/2)", "percent_of_zone": 25.0, "modes_as_cm-1_and_gruneisen_parameter": [[79, 1.2], [79, 1.2], [90, 1.8], [90, 1.8], [98, 1.1], [98, 1.1], [107, 2.6], [107, 2.6], [113, 2.6], [113, 2.6], [135, 0.7], [135, 0.7], [136, 1.7], [136, 1.7], [149, 0.1], [149, 0.1], [175, 0.81], [175, 0.81], [177, 0.55], [177, 0.55], [193, 0.73], [193, 0.73], [197, 0.55], [197, 0.55], [222, 0.03], [222, 0.03], [223, 0.61], [223, 0.61], [247, -0.01], [247, -0.01], [266, 0.62], [266, 0.62], [281, 0.22], [281, 0.22], [286, 0.38], [286, 0.38], [306, 0.35], [306, 0.35], [310, 0.59], [310, 0.59], [323, 0.13], [323, 0.13], [360, 0.06], [360, 0.06], [361, 0.43], [361, 0.43], [372, 0.22], [372, 0.22], [406, 0.4], [406, 0.4], [407, 0.6], [407, 0.6], [441, 0.4], [441, 0.4], [447, 0.29], [447, 0.29], [467, 0.41], [467, 0.41], [494, 0.22], [494, 0.22], [500, 0.29], [500, 0.29], [687, 0.18], [687, 0.18], [691, 0.22], [691, 0.22], [747, 0.2], [747, 0.2], [795, 0.16], [795, 0.16], [816, 0.08], [816, 0.08], [850, 0.14], [850, 0.14], [876, -0.19], [876, -0.19], [902, -0.13], [902, -0.13]]}]}, "measured": ["Measured on V2Cu3O8 (P-1): bulk modulus 52 GPa (high-pressure synchrotron X-ray diffraction).", "Measured on Cu3(VO4)2 (mcbirneyite, P-1): density 4.5 g/cm³ (calculated from X-ray cell).", "Measured: volume 11.40 Å³/atom (diffraction)."], "structure": {"cell": {"a": 6.226, "b": 7.924, "c": 6.445, "beta": 110.22}, "sites": [["Cu", "2a", 0, 0, 0], ["Cu", "4e", 0.263, 0.2434, 0.3946], ["V", "4e", 0.2543, 0.6168, 0.1466], ["O", "4e", 0.0242, 0.7375, 0.5474], ["O", "4e", 0.2314, 0.0103, 0.8596], ["O", "4e", 0.248, 0.0045, 0.4322], ["O", "4e", 0.4938, 0.224, 0.2636]], "relaxed_in": "r²SCAN", "starting_structure": "a measured one from the Crystallography Open Database"}, "ground_state": {"method": "r²SCAN", "program": "dft", "energy_above_hull_meV_per_atom": 1, "magnetic_order": "antiferromagnetic"}, "notes_on_the_results": {"notes": ["As a check, a set that samples the zone more coarsely (one special wavevector, in a supercell of 52 atoms) gives a mean coefficient of 10.5 × 10⁻⁶/K and a mean Grüneisen parameter of 0.66, both at 300 K. In one direction the two sets' coefficients differ by up to 2.9 × 10⁻⁶/K. Both sets were chosen by the learned potential PET-OMat, which gives 17.9 × 10⁻⁶/K for the mean coefficient at 300 K, on a structure that the potential relaxed and DFT didn't.", "By 1000 K its length in one direction has changed by over 1.7%, beyond which this first-order theory isn't trusted. At face value, and if the crystal stays solid, its mean coefficients in 10⁻⁶/K are 11.2 at 1000 K, 11.2 at 1300 K and an average of 10.9 from 300 to 1000 K, none of which is counted as a result.", "In the coarser set of wavevectors, the Grüneisen parameters of the groups of modes differ by up to 0.05, and their mean frequencies by up to 1%.", "Modes with a negative Grüneisen parameter cancel 1% of what the rest adds to the mean coefficient. In the coarser set that share is 0%.", "In so low a symmetry the expansion's principal directions needn't be the cell's axes. That of the lowest coefficient lies at 90° to a, 0° to b and 90° to c, and that of the highest at 78° to a, 90° to b and 32° to c. At the rate that holds at 300 K, β changes by −0.98° for each 1000 K.", "In DFT the crystal has no imaginary mode at the wavevectors that were calculated for these numbers, near the volume that zero-point motion gives it. It is stable throughout the zone in the learned potential PET-OMat, on a structure that the potential relaxed and DFT didn't.", "A separate calculation of its harmonic spectrum, by frozen waves, found no imaginary mode at its own wavevectors.", "The remaining notes are on the crystal's structure and ground state.", "Without a U, the gap in r²SCAN of a compound with moments on an open d shell can be several times too narrow."]}, "run_times": {"this_property": ["The learned potential PET-OMat, relaxation, and quasi-harmonic phonons in supercells (26-atom unit cell): 3.2 min on 16 vCPUs (AMD EPYC).", "r²SCAN single point, 724 runs (spin-polarised): from 15 s (26 atoms, 90 k-points) to 2.5 min (52 atoms, 45 k-points) on 16 vCPUs, summing to 18 h.", "Together these used 291 vCPU-hours."]}}